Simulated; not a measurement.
{"formula": "Ag3TeS4", "space_group": "Pmn2_1", "property": "orbital make-up of the electronic states", "method": {"name": "r²SCAN+rVV10, with Löwdin's projections of the states", "program": "our DFT code", "known_error": "In our tests on 61 crystals, our DFT code and VASP agreed within 0.05 eV on a centre and 1 point on a share nine times in ten, but another choice of orbitals often changes a share by 10 to 60% of itself, and typically moves a centre by 0.1 eV, or by 0.3 for an early metal's d and 0.7 for a metal's p."}, "notes": ["Our DFT code projects the states on free atoms' orbitals, made orthogonal by Löwdin's method, and our own script averages over energy, so counts and shares are approximate.", "A shell's centre is the mean energy of the middle 80% of its filled states, over all its element's atoms, and its marks are the means around their 10% and 90% points. Its count includes its share of the bonds, so a formally empty shell has one too.", "Energies are from the Fermi level, and states are counted down to −12 eV, or −17 for Te 5s, Te 5p and S 3p. A shell may have gaps between its marks, so its centre is a mean and needn't be a level. Weight in a distant band can pull a mark far out, and the centre too.", "Densities of states are of both spins, and are converged to about 5%, except beside narrow peaks and in dips. Those at the Fermi level are averaged over about 0.1 eV, so beside a steep edge they take in its tail.", "The rest of the states lies in shells that aren't named, such as most elements' outer s, or in no orbital, as between the atoms. Most metals' empty p shells aren't projected on, so their neighbours' counts and shares take in part of that weight.", "These states are calculated without spin–orbit coupling, which would split Te 5p."], "structure": {"cell": {"a": 8.79, "b": 6.57, "c": 6.486}, "sites": [["Ag", "2a", 0, 0.1211, 0], ["Ag", "4b", 0.2456, 0.3173, 0.496], ["Te", "2a", 0, 0.7879, 0.5306], ["S", "2a", 0, 0.1458, 0.6118], ["S", "2a", 0, 0.7749, 0.1607], ["S", "4b", 0.2284, 0.3087, 0.1098]], "relaxed_in": "r²SCAN+rVV10", "starting_structure": "a calculated one from the Alexandria database"}, "values": {"filled_shells": {"Ag 4d": {"electrons_per_atom": 9.8, "centre_eV": -3.5, "lower_mark_eV": -4.8, "upper_mark_eV": -1.6}, "Te 5s": {"electrons_per_atom": 1.8, "centre_eV": -12.49, "lower_mark_eV": -15.3, "upper_mark_eV": -5.0}, "Te 5p": {"electrons_per_atom": 3.1, "centre_eV": null, "lower_mark_eV": null, "upper_mark_eV": -1.9}, "S 3p": {"electrons_per_atom": 4.7, "centre_eV": -3.14, "lower_mark_eV": -5.8, "upper_mark_eV": -0.5}}, "states_at_the_fermi_level_per_eV_per_atom": 0.36, "mean_states_per_eV_per_atom_in_ranges_from_the_fermi_level": {"−1.5 to 0 eV": 0.78, "−0.3 to 0 eV": 0.52, "0 to 0.3 eV": 0.35, "0 to 1.5 eV": 0.094}, "shares_at_the_fermi_level_percent": {"S 3p": 67, "Ag 4d": 19, "Te 5s": 7, "Te 5p": 3, "the rest": 5}, "states_at_the_fermi_level_per_eV_per_atom_of_its_element": {"Ag 4d": 0.18, "Te 5s": 0.19, "Te 5p": 0.096, "S 3p": 0.48}}, "ground_state": {"method": "r²SCAN+rVV10", "program": "our DFT code", "energy_above_hull_meV_per_atom": 132, "magnetic_order": "none"}, "notes_on_the_results": {"notes": ["Part of Te 5p lies far down, among the s bands, which pull its lower mark down to −12.9 eV, and can pull its centre too, which comes out at −5.76 eV, so neither is given as a value.", "Within 1.5 eV of the Fermi level the density of states, per eV and atom and averaged over about 0.1 eV, is highest (1.02) at −0.50 eV. Unaveraged, it is under 0.002, as in a gap or a very light band, from about +0.41 to +1.31 eV."]}, "run_times": {"this_property": ["Our DFT code, r²SCAN+rVV10 single point with density of states (16 atoms, 144 k-points, 800-point k-mesh for the density of states): 66 s on 16 vCPUs (AMD EPYC)."]}}